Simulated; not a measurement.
{"formula": "Ag2CrO4", "space_group": "Pnma", "property": "elastic stiffness", "method": {"name": "r²SCAN, from the stresses under strains of about 1% with the atoms relaxed, at 0 K", "program": "dft", "known_error": "In our tests of r²SCAN on semiconductors and insulators without moments, the bulk modulus was typically 6% from the measured one (167 crystals), and the shear modulus 4%, mostly too high (57)."}, "notes": ["The constants are the independent ones, in Voigt's notation, with x along a and y in the plane of a and b.", "The first three moduli are a polycrystal's, as Hill's means of Reuss's and Voigt's bounds, and they give the sound speeds and the Debye temperature. The hydrostatic bulk modulus is a single crystal's, in the limit of zero pressure. The minimum conductivity is Cahill's estimate of what vibrations alone would carry in the same solid fully disordered, at high temperature, and isn't the crystal's.", "An elastically stable crystal can still have unstable vibrations.", "The remaining notes are on the crystal's structure and ground state.", "The gap in r²SCAN is typically 20 to 30% too narrow, by our tests."], "caution": "Some of these results are doubtful; see the notes after them.", "values": {"bulk_modulus_GPa": 65.7, "shear_modulus_GPa": 10.8, "young_modulus_GPa": 30.7, "poisson_ratio": 0.42, "elastically_stable": true, "elastic_constants_GPa": {"C11": 82.1, "C12": 55.0, "C13": 55.5, "C22": 115, "C23": 53.7, "C33": 75.2, "C44": 5.1, "C55": 14.6, "C66": 6.5}, "density_g_per_cm3": 5.74, "hydrostatic_bulk_modulus_GPa": 64.7, "bulk_modulus_bounds_GPa": [64.7, 66.7], "shear_modulus_bounds_GPa": [9.2, 12.4], "universal_anisotropy_index": 1.8, "bulk_over_shear_modulus": 6.08, "young_moduli_along_x_y_z_GPa": [38.1, 70.7, 34.2], "linear_compressibilities_along_x_y_z_per_TPa": [5.37, 2.66, 7.43], "longitudinal_sound_speed_km_per_s": 3.73, "transverse_sound_speed_km_per_s": 1.37, "mean_sound_speed_km_per_s": 1.56, "debye_temperature_K": 194, "minimum_lattice_thermal_conductivity_W_per_m_K": 0.63}, "measured": ["The measured bulk modulus is 52 ± 2 GPa, at room temperature, by x-ray diffraction under pressure, on a powder (Santamaría-Pérez et al., Journal of Physical Chemistry C, 2013).", "A bulk modulus that is fitted to volumes under pressure depends on how fast the fit lets it rise with pressure, and can be off by several per cent. At room temperature it also tends to lie below its value at 0 K.", "Measured: density 5.6 g/cm³.", "Measured: density 5.63 g/cm³ (298 K).", "Measured: density 5.625 g/cm³ (orthorhombic)."], "structure": {"cell": {"a": 10.028, "b": 6.942, "c": 5.51}, "sites": [["Ag", "4a", 0, 0, 0], ["Ag", "4c", 0.1355, 0.25, 0.5086], ["Cr", "4c", 0.3176, 0.25, 0.0223], ["O", "4c", 0.1534, 0.25, 0.0782], ["O", "4c", 0.3496, 0.25, 0.729], ["O", "8d", 0.1152, 0.5566, 0.6482]], "relaxed_in": "r²SCAN", "starting_structure": "a measured one from the Crystallography Open Database"}, "ground_state": {"method": "r²SCAN", "program": "dft", "energy_above_hull_meV_per_atom": 0, "magnetic_order": "none"}, "notes_on_the_results": {"notes": ["The crystal is so anisotropic that its polycrystal's shear modulus, and what follows from that, is only a rough guide."]}, "run_times": {"this_property": ["r²SCAN relaxation in a fixed cell for the elastic constants, 6 runs (28 atoms, 48 k-points): from 47 s (2 steps) to 3.6 min (8 steps) on 4 vCPUs (Intel Xeon), summing to 11 min.", "r²SCAN relaxation in a fixed cell for the elastic constants (28 atoms, 48 k-points, 5 steps): 23 s on 16 vCPUs (AMD EPYC).", "Together these used 50 vCPU-minutes."]}}